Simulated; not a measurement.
{"formula": "Ba2Cu2TeSeF2", "space_group": "P4mm", "property": "piezoelectric response", "method": {"name": "r²SCAN, from the Berry phases and stresses of strained cells, the Born charges and the vibrations at Γ, at 0 K", "program": "dft", "known_error": "In our tests of r²SCAN on three crystals like wurtzite, d₃₃ was 2 to 20% from the measured one, and a soft crystal's coefficients, or those whose electrons' and atoms' parts largely cancel, can be much further off."}, "notes": ["The values leave out spin–orbit coupling.", "The remaining notes are on the crystal's structure and ground state.", "r²SCAN puts Cu's and Ag's filled d levels too high, so such a compound's gap is typically 0.6 to 1.1 eV too narrow, and can close.", "With spin–orbit coupling a gap in r²SCAN is usually too narrow, so it needn't be nearer the real one than the gap without."], "structure": {"cell": {"a": 4.319, "c": 9.325}, "sites": [["Ba", "1a", 0, 0, 0], ["Ba", "1b", 0.5, 0.5, 0.3269], ["Cu", "2c", 0.5, 0, 0.6851], ["Te", "1a", 0, 0, 0.5212], ["Se", "1b", 0.5, 0.5, 0.8331], ["F", "2c", 0.5, 0, 0.1657]], "relaxed_in": "r²SCAN", "starting_structure": "a calculated one from the Open Quantum Materials Database"}, "values": {"largest_longitudinal_e_C_per_m2": null, "largest_longitudinal_d_pC_per_N": null, "largest_shear_d_pC_per_N": null, "size_of_hydrostatic_d_pC_per_N": null, "largest_longitudinal_g_mV_m_per_N": null, "largest_thickness_coupling_k2_percent": null, "largest_shear_thickness_coupling_k2_percent": null, "largest_clamped_film_e31f_C_per_m2": null, "largest_harvesting_figure_GPa": null, "e_C_per_m2": null, "d_pC_per_N": null}, "ground_state": {"method": "r²SCAN", "program": "dft", "energy_above_hull_meV_per_atom": 7, "magnetic_order": "none"}, "notes_on_the_results": {"notes": ["No reliable coefficients were found. A vibration at Γ is imaginary, at 29i cm⁻¹, so in r²SCAN the crystal would distort, unless zero-point motion or heat holds it. The response to a strain is given only at a minimum. That vibration's kinetic energy is 73% Cu and 15% Te. Moving the atoms along the vibration at 29i cm⁻¹ would lower the space group to Cm or Pm, or further, depending on how its components are combined."]}, "run_times": {"this_property": ["r²SCAN DFPT Γ-point phonons, permittivity and Born charges with their ground state (8 atoms, 128 k-points, 432-point k-mesh for the density and further k-points of its own for the field's response): 1.7 min on 16 vCPUs (Intel Xeon).", "r²SCAN DFPT Γ-point phonons with their ground state (8 atoms, 512 k-points): 50 s on 16 vCPUs (AMD EPYC).", "Together these used 41 vCPU-minutes."]}}